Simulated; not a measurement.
{"formula": "Cs4PbBr6", "space_group": "R-3c", "property": "the band gap in LAK, TASK, mTASK or HLE17, semilocal stand-ins for a hybrid", "method": {"name": "a meta-GGA made for gaps, starting from the crystal as relaxed in r²SCAN+rVV10", "program": "VASP 6.6.1", "settings": {"functional": "TASK"}, "run_in": "TASK", "in_general": "Each meta-GGA is self-consistent on the ground state's structure and magnetic order, without spin–orbit coupling. In our tests against measured gaps, mean errors for s–p semiconductors and wide-gap insulators were: TASK +0.1 and −0.5 eV, mTASK +0.4 and +0.5, LAK −0.2 and −2.4, HLE17 −0.3 and −1.7, and r²SCAN −0.6 and −2.5. All were low for oxides with empty d shells, and TASK averaged −0.7 in oxides and fluorides. VASP gives the levels, and our own scripts find the band edges. Any check in GPAW calls Libxc through a wrapper of our own for LAK and HLE17, and makes some of its PAW files afresh.", "caveats": ["With Tl, Pb or Bi, TASK's gaps lay 0.9 eV over the measured ones on average in our 15 tests, partly for want of spin–orbit coupling."]}, "notes": ["With Tl, Pb or Bi, TASK's gaps lay 0.9 eV over the measured ones on average in our 15 tests, partly for want of spin–orbit coupling."], "structure": {"cell": {"a": 13.597, "c": 17.244}, "sites": [["Cs", "6a", 0, 0, 0.25], ["Cs", "18e", 0.3769, 0, 0.25], ["Pb", "6b", 0, 0, 0], ["Br", "36f", 0.0297, 0.1948, 0.398]], "relaxed_in": "r²SCAN+rVV10", "starting_structure": "a measured one from the Crystallography Open Database"}, "values": {"band_gap_in_TASK_in_eV": 5.32, "excess_of_the_least_direct_gap_over_the_band_gap_in_TASK_in_eV": 0}, "notes_on_the_results": {"notes": ["Band gap in TASK, by VASP, on the structure that r²SCAN+rVV10 gave: 5.32 eV, direct, at Γ.", "Band gap in r²SCAN+rVV10 itself, by our DFT code in the ground state: 4.20 eV, direct, at Γ."]}, "run_times": {"this_calculation": ["VASP, TASK ground state and band-edge search (22 atoms, 3×3×3 k-mesh): 13 min on 16 vCPUs (AMD EPYC)."]}}